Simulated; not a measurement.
{"formula": "C14H18N4", "space_group": "Pc", "property": "spin–orbit splittings at the band edges", "method": {"name": "r²SCAN with spin–orbit coupling", "program": "dft", "known_error": "In our tests on 11 semiconductors with no atom heavier than tellurium, r²SCAN's split-off energies were typically 5% under the measured ones (in Carrier and Wei, arXiv:cond-mat/0403409), while its gaps are usually too narrow, and its spin splittings have had only one test against measurement (Sakano et al., arXiv:1205.3005)."}, "notes": ["The bands, and so the gap, were made self-consistent with spin–orbit coupling, with no atom moved.", "Coordinates of k are in the reciprocal axes of the conventional cell.", "The remaining notes are on the crystal's structure and ground state.", "In a crystal of molecules, the gap in r²SCAN+rVV10 was typically 35 to 45% narrower than by G₀W₀ in our tests."], "values": {"r²SCAN_gap_without_the_coupling_eV": 2.86, "r²SCAN_gap_with_the_coupling_eV": 2.86, "valence_top_at": "zone-boundary point k = (0.5, 0, 0)", "conduction_bottom_at": "zone-boundary point k = (0.5, 0.5, 0)", "valence_spin_splitting_meV": 0, "valence_spin_splitting_coefficient_α_eV_Å": "under 0.05", "conduction_spin_splitting_meV": 0, "conduction_spin_splitting_coefficient_α_eV_Å": "under 0.05"}, "structure": {"cell": {"a": 7.336, "b": 6.477, "c": 13.686, "beta": 110.19}, "sites": [["C", "2a", 0, 0.0209, 0], ["C", "2a", 0.0529, 0.2519, 0.6478], ["C", "2a", 0.0689, 0.0608, 0.6042], ["C", "2a", 0.0687, 0.2215, 0.0081], ["C", "2a", 0.143, 0.2807, 0.7541], ["C", "2a", 0.1775, 0.0987, 0.17], ["C", "2a", 0.2501, 0.1212, 0.8177], ["C", "2a", 0.2683, 0.0704, 0.2768], ["C", "2a", 0.4302, 0.3474, 0.5226], ["C", "2a", 0.5902, 0.3371, 0.7085], ["C", "2a", 0.6275, 0.369, 0.112], ["C", "2a", 0.6466, 0.465, 0.8069], ["C", "2a", 0.6978, 0.2388, 0.2102], ["C", "2a", 0.8962, 0.0791, 0.4028], ["H", "2a", 0.0509, 0.3351, 0.9477], ["H", "2a", 0.128, 0.4285, 0.788], ["H", "2a", 0.2724, 0.3887, 0.1282], ["H", "2a", 0.3185, 0.1464, 0.9007], ["H", "2a", 0.3509, 0.1929, 0.3263], ["H", "2a", 0.3289, 0.2278, 0.5276], ["H", "2a", 0.3552, 0.4486, 0.4571], ["H", "2a", 0.489, 0.2164, 0.7123], ["H", "2a", 0.5138, 0.4737, 0.3167], ["H", "2a", 0.5536, 0.275, 0.5071], ["H", "2a", 0.5524, 0.2683, 0.0462], ["H", "2a", 0.5795, 0.1412, 0.2168], ["H", "2a", 0.7202, 0.2637, 0.7007], ["H", "2a", 0.7208, 0.3709, 0.8753], ["H", "2a", 0.7531, 0.4356, 0.0968], ["H", "2a", 0.8119, 0.1368, 0.2037], ["H", "2a", 0.8659, -0.0178, 0.3338], ["H", "2a", 0.9726, 0.3749, 0.598], ["N", "2a", 0.1725, 0.2693, 0.1094], ["N", "2a", 0.4941, 0.468, 0.6184], ["N", "2a", 0.7766, 0.3676, 0.3025], ["N", "2a", 0.8542, 0.2734, 0.3979]], "relaxed_in": "r²SCAN+rVV10", "starting_structure": "a measured one from the Crystallography Open Database"}, "ground_state": {"method": "r²SCAN+rVV10", "program": "dft", "energy_above_hull_meV_per_atom": 186, "magnetic_order": "none"}, "notes_on_the_results": {"notes": ["Without the coupling, neither edge is a threefold level that lies clear of the other bands, so no split-off energy is given.", "Spins at the valence edge: the band's two branches lie within 1 meV of each other. Near the zone-boundary point k = (0.5, 0, 0) they have no splitting that is linear in k, or one with a coefficient under 0.05 eV Å.", "Spins at the conduction edge: the band's two branches lie within 1 meV of each other. Near the zone-boundary point k = (0.5, 0.5, 0) they have no splitting that is linear in k, or one with a coefficient under 0.05 eV Å.", "The remaining notes are on the crystal's structure and ground state.", "Its volume ends 6% smaller than in the measured structure from which it began. The calculation leaves out thermal and zero-point expansion."]}, "run_times": {"this_property": ["r²SCAN single point, 2 runs (72 atoms): 7 s (18 k-points) and 39 s (60 k-points) on 16 vCPUs.", "r²SCAN single point with band energies, 2 runs (72 atoms, 18 k-points): 27 s (bands at 64 k-points) and 39 s (bands at 59 k-points) on 16 vCPUs (AMD EPYC).", "r²SCAN+SOC single point with band energies (72 atoms, 18 k-points, with a search for the band edges over many further k-points): 2.9 min on 16 vCPUs (Intel Xeon).", "Together these used 76 vCPU-minutes."]}}